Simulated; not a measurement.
{"material": "amorphous Ta₇₀Ti₃₀ oxide", "family": "amorphous high-κ oxides", "design": {"base": "Ta", "second": "Ti", "second_percent": 30, "third": null, "third_percent": 0, "fourth": null, "fourth_percent": 0, "nitrogen": 0}, "nominal_atomic_percent": {"O": 70.15, "Ta": 20.9, "Ti": 8.96}, "method": "The learned potential PET-MAD-S 1.6 cooled 6 melts of about 100 atoms (starting temperature 3900 to 4500 K) at 85 to 98 K/ps, with its pressure corrected to DFT's, to 45% of their starting temperature, and then to 300 K in a few ps. r²SCAN+rVV10 then relaxed each glass's atoms and volume at 0 K. Springs kept the hot anions from pairing. So fast a quench leaves more disorder than a real glass has, and the composition may really crystallise or unmix. VASP then calculated the cells in r²SCAN+rVV10 at one k-point, without spin. A learned potential proposes how the ions follow a strain or a field, and directions in which it slides are pinned. That can leave one cell's modulus a fifth too high. The moduli are Voigt's averages, an upper bound. Neighbours are counted within 1.32 times the cation's usual distance to its three nearest anions, and their means are over the cations. The mean bond length averages each kind of bond's median. The formation energy is from the elements' crystals and molecules, with no correction. The electrons' responses are plain r²SCAN's. The spectrum is of independent electrons on a finer mesh, with the empty bands raised by HSE06's shift. Tauc's line is fitted where α is 30,000 to 200,000 per cm, and no gap is given where it ends well below the cells' lowest transitions. The index is at 633 nm, from ε∞ in a finite field, with that spectrum's dispersion.", "check_against_measurements": {"summary": "Against measurements on dense films and bulk glasses of oxides and oxynitrides, this method's mean error, and its root-mean-square error in a change, were: density 1% low and 5% (45 cases); Young's modulus 18% low and 21% (29 cases); index 1% high and 3% (34 cases); dielectric constant κ 3% low and 37% (76 cases); Tauc gap 13% low and 23% (31 cases, and 1 with no value). Over amorphous materials of all sorts, they were 1% high and 2% for 50 bond lengths, and 1% high and 13% for 53 coordination numbers. No formation energy or thermal conductivity was compared.", "properties": {"density": {"bar": "met", "least_change_taken_as_resolved": "12%"}, "Young's modulus": {"bar": "missed, with an error in a change of 21% (23% among films), against a bar of 11% and 64% for predicting no change", "least_change_taken_as_resolved": "26%"}, "refractive index": {"bar": "missed, with an error in a change of 4.1% among films, against a bar of 3.5% and 19% for predicting no change", "least_change_taken_as_resolved": "7%"}, "dielectric constant κ": {"bar": "missed, with an error in a change of 37% (45% among films), against a bar of 15% and 90% for predicting no change", "least_change_taken_as_resolved": "57%"}, "Tauc gap": {"bar": "missed, with an error in a change of 23%, against a bar of 9% and 39% for predicting no change", "least_change_taken_as_resolved": "26%"}, "mean bond length": {"bar": "missed, with an error in a change of 2.7% among films, against a bar of 2% and 22% for predicting no change", "least_change_taken_as_resolved": "4%"}, "mean coordination number": {"bar": "missed, with an error in a change of 13% (15% among films), against a bar of 10% and 69% for predicting no change", "least_change_taken_as_resolved": "17%"}}}, "density_g_per_cm3": {"mean": 6.697, "standard_error": 0.091, "cells": 6}, "youngs_modulus_gpa": {"mean": 94.292, "standard_error": 6.429, "cells": 6}, "refractive_index": {"mean": 2.205, "standard_error": 0.018, "cells": 4}, "static_dielectric_constant": {"mean": 22.808, "standard_error": 1.145, "cells": 4}, "tauc_gap_ev": {"mean": 4.287, "standard_error": 0.05, "cells": 4}, "mean_coordination": {"mean": 5.683, "standard_error": 0.071, "cells": 6}, "mean_bond_length_angstrom": {"mean": 1.956, "standard_error": 0.006, "cells": 6}, "formation_energy_ev_per_atom": {"mean": -3.087, "standard_error": 0.007, "cells": 6}, "neighbours": {"O": {"Ta": {"number": 1.742, "median_distance_angstrom": 1.969}, "Ti": {"number": 0.676, "median_distance_angstrom": 1.923}}, "Ta": {"O": {"number": 5.849, "median_distance_angstrom": 1.969}}, "Ti": {"O": {"number": 5.296, "median_distance_angstrom": 1.923}}}, "spectrum": {"note": "Near and below the gap it includes the defect states that so fast a quench leaves.", "photon_energy_ev": [3.3, 3.8, 4.3, 4.8, 5.3, 5.8, 6.3, 6.8, 7.3], "epsilon_2": [0.0, 0.0, 0.017, 0.825, 2.734, 4.734, 5.669, 6.048, 5.699]}, "notes_on_the_results": {"remarks": ["HSE06's highest filled and lowest empty levels at Γ, which may be a defect's, lie 4.29, 4.47, 4.29, 4.54 eV apart in the cells. It puts the six levels on each side of the gap 1.17 eV further apart, on average, than r²SCAN does.", "Tauc's line is fitted to the cells' mean r²SCAN spectrum of independent electrons, raised by that much, where α is 30,000 to 200,000 cm⁻¹. α first reaches 10,000 cm⁻¹ at 4.50 eV and 100,000 cm⁻¹ at 4.90 eV.", "The cells' own indices are 2.198, 2.181, 2.256, 2.185, and those cells' mean density is 6.803 g/cm³."]}, "run_times": ["melt and quench on the learned potential PET-MAD-S 1.6, 6 runs (97 to 104 atoms): 3,401 to 8,695 s each on 4 vCPUs (AMD EPYC, Intel Xeon).", "r²SCAN+rVV10 relaxation in VASP, 6 runs (97 to 104 atoms): 740 to 1,775 s each on 16 vCPUs (AMD EPYC, Intel Xeon).", "r²SCAN response to a field in VASP, 4 runs (97 to 104 atoms): 1,808 to 2,988 s each on 16 vCPUs (AMD EPYC).", "r²SCAN response to a field in VASP (again, by damped steps, as the Born charges had missed their sum rule) (97 atoms): 1,974 s on 16 vCPUs (Intel Xeon).", "r²SCAN+rVV10 force constants in VASP, 4 runs (97 to 104 atoms): 536 to 930 s each on 16 vCPUs (AMD EPYC, Intel Xeon).", "r²SCAN+rVV10 elastic constants in VASP, 6 runs (97 to 104 atoms): 942 to 1,780 s each on 16 vCPUs (AMD EPYC, Intel Xeon).", "HSE06 levels in VASP, 4 runs (97 to 104 atoms): 208 to 321 s each on 16 vCPUs (AMD EPYC, Intel Xeon).", "r²SCAN optical spectrum in VASP, 4 runs (97 to 104 atoms): 581 to 974 s each on 16 vCPUs (AMD EPYC, Intel Xeon)."]}